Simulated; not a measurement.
{"title": "Co-reactant's ligand exchange, on α-cristobalite SiO₂(101) with 4.9 single silanols per nm²: first AlMe₃ monomer binds at O–H and loses Me as CH₄; and in this step H₂O₂ replaces the grafted group's Me with OOH, releasing CH₄", "sort": "co-reactant's ligand exchange", "process": "Steps of this sort occur in a co-reactant's half-cycle of atomic layer deposition. These molecules and this surface are one of many combinations that were calculated for comparison, and need not be a working process.", "equation": "O–AlMe₂* + H₂O₂ → O–AlMe(OOH)* + CH₄", "notation": "A star marks what is bound to the surface. The atoms before a grafted atom count the surface's hydrogens that its ligands have taken, and it may be bonded to more. Me is methyl.", "surface": "α-cristobalite SiO₂(101) with 4.9 single silanols per nm², carrying the product of O–H* + AlMe₃ → O–AlMe₂* + CH₄. Its Al atom is bonded to one O and one OH of the face's own", "molecules": ["AlMe₃, trimethylaluminium (TMA)", "H₂O₂, hydrogen peroxide", "CH₄, methane"], "series": [{"series": "on α-cristobalite SiO₂(101) with 4.9 single silanols per nm²: first MMe₃ binds at O–H and loses Me as CH₄; and in this step H₂O₂ replaces the grafted group's Me with OOH, releasing CH₄", "what_changes": "the central atom M", "here": "Al"}, {"series": "on α-cristobalite SiO₂(101) with 4.9 single silanols per nm²: first AlL₃ binds at O–H and loses L as HL; and in this step H₂O₂ replaces the grafted group's L with OOH, releasing HL", "what_changes": "the ligand L", "here": "Me"}, {"series": "on α-cristobalite SiO₂(101) with 4.9 single silanols per nm²: first a precursor of Al binds at O–H and loses Me as CH₄; and in this step H₂O₂ replaces the grafted group's Me with OOH, releasing CH₄", "what_changes": "the rest of the precursor", "here": "AlMe₃ monomer"}, {"series": "on α-cristobalite SiO₂(101) with 4.9 single silanols per nm²: first AlMe₃ monomer binds at O–H and loses Me as CH₄; and in this step HY replaces the grafted group's Me with Y, releasing CH₄", "what_changes": "the molecule HY", "here": "H₂O₂"}], "method": {"slab": "The slab was cut from the bulk crystal, with two sheets of tetrahedra. Its lowest layers are held at the bulk's places, and their cut bonds are capped with H. Its top was annealed with the learned potential PET-MAD-S 1.6, and r²SCAN+rVV10 then chose among several forms. The cell has r²SCAN+rVV10's own lattice constants. For this record DFT relaxed all but the 40 held atoms of the slab's 120 (AlSi₃₂C₂H₂₁O₆₄), in a periodic cell of 12.86 by 12.86 Å at 99° (1.63 nm²) that is 25 Å high. Any DFT that went into making the slab beforehand, as for its lattice constants, was done in our DFT code, another plane-wave PAW code.", "dft": "Plane-wave PAW DFT in VASP 6.6.1, with a cutoff of 500 eV, the Γ point alone, Gaussian smearing of 0.01 eV and a dipole correction. Each gas is one molecule in a box, at the same cutoff. The PAW datasets are VASP's Al, C_GW_new, H_GW, O_GW_new and Si, whose projectors are applied in real space on slabs. Structures were converged on r²SCAN+rVV10's own forces, to 0.03 eV/Å unless a doubt says otherwise, by our optimiser, in which a learned potential only chooses the next point. Each energy is then a single point from a fresh start, with its total moment held at a whole number. Where a closed shell on a slab had orbitals that polarise easily, or a narrow gap, a start with opposed moments was tried too, and a triplet if that won, if the gap was narrow or, in r²SCAN+rVV10, if one atom had filled and empty levels close together. A molecule with a small gap was tried at other total moments. Other methods began from r²SCAN+rVV10's moments, and on a slab kept an open shell's total. The lowest state is given, and that search can miss a lower one. The values in HSE06-D3(BJ), rev-vdW-DF2 and RPBE are such single points on r²SCAN+rVV10's structures, and not those methods' own minima or saddles. RPBE has no dispersion term, so can put a state that dispersion binds, as it does a large adsorbed molecule, far too high. Short launches in RPBE start each run, seed its spins, and print the charges of r²SCAN+rVV10's orbitals, which they then hold still. Their energies and forces, of which VASP can warn, aren't used.", "search": "Paths were searched with the potential PET-MAD (PET-MAD-S 1.6, learned from r²SCAN without spin), with D3(BJ) added. From 6 choices of reacting atoms it relaxed 224 poses with the bonds half made, tried to climb from 32 of them to saddles, and drove the bonds from 20 other starts, and found 27 paths, repeats included. The choices were of these sorts: at the grafted Al, with the molecule's hydrogen going straight to the Me; at the grafted Al, with the molecule's proton passed on by an OH bonded to one Si; at the grafted Al, with the molecule's proton passed on by an OH bonded to one Al and one Si. A second learned potential made 192 further searches for saddles and relaxed 200 poses of the adsorbed gas. The path that is given began as the second potential's proposal. 9 of the lowest paths were then tried in DFT. The record gives one that runs downhill from the gas if there is one, and otherwise the lowest, preferring those without side reactions. Each saddle has a negative curvature in DFT, and was followed down on both sides. A lower path, or another reaction altogether, may exist. Any barrier between the gas and the path's start wasn't searched for in DFT.", "clusters": "A value “on a cluster” is the slab's in HSE06-D3(BJ), plus the named method's less HSE06-D3(BJ)'s on C2H13AlO4Si, which is cut from each structure around the reacting atoms, with H on its 4 cut bonds. A gas is its own cluster. Those runs are PySCF's, all-electron and scalar-relativistic (X2C), with density fitting and no counterpoise correction. The functionals are in x2c-TZVPPall with added diffuse functions, and the VV10 and rVV10 terms are evaluated on densities that were converged without them. CCSD(T) is on restricted Hartree–Fock orbitals in x2c-TZVPPall, with a frozen core, and without the empty natural orbitals that MP2 and HSE06 hardly fill. MP2 adds those orbitals and the step to x2c-QZVPPall with diffuse functions, without extrapolating. Whatever the cluster leaves out, such as most of a molecule's binding by dispersion, stays the hybrid's. As a test of the cut, the change from r²SCAN+rVV10 to HSE06-D3(BJ) in the barrier differs by 0.06 eV between cluster and slab, or 8% of that value. In six other cases, ωB97M-V's values on a cluster lay a mean 0.07 eV (6%) from its values on the whole slab in our DFT code, mostly binding more, and 0.19 eV (25%) for one adsorption.", "zero_point_terms": "They are harmonic, from the vibrations of 17 atoms at and around the reacting bonds, with all the others held. Each is for r²SCAN+rVV10's own states, and needn't suit a method whose value is between others. DFT's are from central differences of 0.03 Å, which soften the turning of an X–H, so that a free H₂'s or HF's reads up to about 200i cm⁻¹. "}, "known_errors": ["This sort of step missed our check against measurements. Against 4 measured apparent activation energies, of silanes with silica's OH and of water with Al–CH₃, with zero-point terms added, r²SCAN+rVV10 was off by 0.27 eV on average (31% of their mean size), and too low in 2. On the same structures the error was 0.26 eV (30%) in HSE06-D3(BJ), 0.28 eV (33%) in rev-vdW-DF2, 0.48 eV (56%) in RPBE. Of 5 differences over 0.3 eV between those cases, r²SCAN+rVV10 had the right sign in 3, and was off by 0.45 eV (55%) on average. One reference was measured in supercritical CO₂, and one is our slope through two measured rates. No barrier of a metal precursor, or on a nitride, was checked. As a rough test of energies, one molecule's ligand exchanges in r²SCAN+rVV10 released this share of a whole cycle's measured heat, which includes the film's condensation: 72% for Al₂O₃. These checks, and any counts of repeated searches, are from calculations in our DFT code, another code. On our DFT code's structures for 81 cases, VASP's barriers and energies differed from that code's by a mean 0.016 eV in r²SCAN+rVV10 (1.4% of their mean size), by 0.009 eV or less in HSE06-D3(BJ) and RPBE (under 1%), and by 0.031 eV in rev-vdW-DF2 (3%). In the 38 quickest of 64 cases that were repeated whole, r²SCAN+rVV10's values differed by a median 0.013 eV (1%). But three of those searches ended with another path or site, and had values up to fourfold, or 1.5 eV, apart.", "In 97 random steps of this kind, searched with one potential, a second search with twice the tries found a path more than 0.1 eV lower, or one with no barrier, in 16, where barriers averaged 0.9 eV. Three slower ones hadn't ended, and neither search can find a mechanism that wasn't among its routes.", "In our DFT code, a finer k-mesh moved barriers and reaction energies by under 0.01 eV on average (under 1%), and by 0.17 eV at most.", "Energies are electronic ones, extrapolated to no smearing, with no zero-point, thermal or entropy terms and no spin–orbit coupling. They hold for this slab and coverage, and the slab's size wasn't varied for this case."], "doubts": ["Some of these results are doubtful; see the notes after them."], "reacting_bonds": {"site_and_mechanism": "at the grafted Al, with the molecule's proton passed on by an OH bonded to one Al and one Si", "bonds_to_form": ["Al112–O121", "H123–O105", "H102–C113"], "bonds_to_break": ["O121–H123", "O105–H102", "Al112–C113"]}, "outcome": "One saddle was found on the path.", "values": [{"quantity": "barrier", "definition": "The energy of the saddle less that of the adsorbed complex. The path itself starts 0.06 eV above the latter, and no barrier between those two was calculated.", "eV": {"r²SCAN+rVV10": 0.76, "CCSD(T) on a cluster": 1.06, "HSE06-D3(BJ)": 0.86, "rev-vdW-DF2": 0.71, "RPBE": 0.77, "ωB97M-V on a cluster": 1.01}, "agreement": "The slab's 3 methods with dispersion span 0.15 eV, or 20% of r²SCAN+rVV10's value.", "zero_point_term_to_add_eV": {"r²SCAN+rVV10": -0.14}}, {"quantity": "saddle's energy from the gas", "definition": "The energy of the saddle less that of the reactants apart. It's negative where the saddle lies below the gas's level.", "eV": {"r²SCAN+rVV10": -0.14, "CCSD(T) on a cluster": 0.28, "HSE06-D3(BJ)": 0.07, "rev-vdW-DF2": -0.1, "RPBE": 0.44, "ωB97M-V on a cluster": 0.25}, "agreement": "The slab's 3 methods with dispersion disagree on the sign, and span 0.21 eV, or 150% of r²SCAN+rVV10's value. RPBE, without dispersion, has the opposite sign to r²SCAN+rVV10. CCSD(T) on a cluster has the opposite sign to r²SCAN+rVV10. ωB97M-V on a cluster has the opposite sign to r²SCAN+rVV10.", "zero_point_term_to_add_eV": {"r²SCAN+rVV10": -0.09}}, {"quantity": "reverse barrier", "definition": "The energy of the saddle less that of the path's end.", "eV": {"r²SCAN+rVV10": 1.02, "CCSD(T) on a cluster": 1.36, "HSE06-D3(BJ)": 1.14, "rev-vdW-DF2": 1.04, "RPBE": 1.38, "ωB97M-V on a cluster": 1.33}, "agreement": "The slab's 3 methods with dispersion span 0.12 eV, or 12% of r²SCAN+rVV10's value.", "zero_point_term_to_add_eV": {"r²SCAN+rVV10": -0.11}}, {"quantity": "adsorption energy", "definition": "The energy of the adsorbed complex less that of the reactants apart. It's negative where the gas binds, before it reacts. Only places near the reacting sites were searched.", "eV": {"r²SCAN+rVV10": -0.9, "CCSD(T) on a cluster": -0.78, "HSE06-D3(BJ)": -0.79, "rev-vdW-DF2": -0.82, "RPBE": -0.33, "ωB97M-V on a cluster": -0.77}, "agreement": "The slab's 3 methods with dispersion agree on the sign, and span 0.11 eV, or 12% of r²SCAN+rVV10's value. RPBE, without dispersion, has the same sign as r²SCAN+rVV10.", "zero_point_term_to_add_eV": {"r²SCAN+rVV10": 0.05}}, {"quantity": "reaction energy", "definition": "The energy of the products apart less that of the reactants apart. It's negative where the step releases energy. The surface after was relaxed from this path's end, and may not be in its lowest form.", "eV": {"r²SCAN+rVV10": -1.34, "CCSD(T) on a cluster": -1.3, "HSE06-D3(BJ)": -1.2, "rev-vdW-DF2": -1.32, "RPBE": -1.41, "ωB97M-V on a cluster": -1.23}, "agreement": "The slab's 3 methods with dispersion agree on the sign, and span 0.14 eV, or 10% of r²SCAN+rVV10's value. RPBE, without dispersion, has the same sign as r²SCAN+rVV10.", "zero_point_term_to_add_eV": {"r²SCAN+rVV10": -0.01}}, {"quantity": "reaction energy to the lowest product found", "definition": "The same equation's energy, to the lowest product of a separate search over sites and conformers, which a learned potential proposed and DFT relaxed. No path to that product was calculated. This case's series take this value. Its route or site, before it relaxed: at the grafted Al, with the molecule's proton passed on by an OH bonded to one Al and one Si. In it O105 is bonded to H123, Si81 and Al112; Al112 is bonded to O98, O121, O105 and C113; O121 is bonded to O122 and Al112; H123 is bonded to O105.", "eV": {"r²SCAN+rVV10": -1.86, "HSE06-D3(BJ)": -1.68, "rev-vdW-DF2": -1.77, "RPBE": -1.61}, "agreement": "The slab's 3 methods with dispersion agree on the sign, and span 0.18 eV, or 10% of r²SCAN+rVV10's value. RPBE, without dispersion, has the same sign as r²SCAN+rVV10."}, {"quantity": "reaction energy before anything leaves", "definition": "The energy of the path's end less that of the reactants apart.", "eV": {"r²SCAN+rVV10": -1.16, "CCSD(T) on a cluster": -1.08, "HSE06-D3(BJ)": -1.07, "rev-vdW-DF2": -1.14, "RPBE": -0.94, "ωB97M-V on a cluster": -1.08}, "agreement": "The slab's 3 methods with dispersion agree on the sign, and span 0.09 eV, or 8% of r²SCAN+rVV10's value. RPBE, without dispersion, has the same sign as r²SCAN+rVV10.", "zero_point_term_to_add_eV": {"r²SCAN+rVV10": 0.02}}, {"quantity": "desorption energy of what leaves", "definition": "The energy of the products apart less that of the path's end. It includes the surface's relaxation afterwards, and no barrier to it was searched for.", "eV": {"r²SCAN+rVV10": -0.18, "CCSD(T) on a cluster": -0.21, "HSE06-D3(BJ)": -0.14, "rev-vdW-DF2": -0.18, "RPBE": -0.47, "ωB97M-V on a cluster": -0.15}, "agreement": "The slab's 3 methods with dispersion agree on the sign, and span 0.04 eV, or 22% of r²SCAN+rVV10's value. RPBE, without dispersion, has the same sign as r²SCAN+rVV10.", "zero_point_term_to_add_eV": {"r²SCAN+rVV10": -0.04}}], "rate_constants": {"about": "log₁₀ of rates in s⁻¹ over one saddle at one site, by harmonic transition-state theory. Each takes its method's energies, and r²SCAN+rVV10's quantum vibrations of the atoms that the zero-point terms cover, with those under 50 cm⁻¹ raised to that. The spread is that of the methods with dispersion. It isn't the whole error, since tunnelling, other paths, anharmonic motion and the other atoms' entropy are left out. None is given where a barrier is too low for the theory, or from a molecule that the method binds by under 3kT. They haven't been checked against measurements, and aren't rates of growth or etching.", "tables": [{"of": "From the gas over the saddle. It's for a free site and an ideal gas at 1 Torr, and holds while adsorbed molecules mostly desorb again. None is given where they would mostly fill the site.", "rates": [{"celsius": 100, "log10_per_second": {"r²SCAN+rVV10": null, "CCSD(T) on a cluster": -0.9, "HSE06-D3(BJ)": 1.9, "rev-vdW-DF2": 4.2, "RPBE": -3.1, "ωB97M-V on a cluster": -0.5}}, {"celsius": 200, "log10_per_second": {"r²SCAN+rVV10": 4.1, "CCSD(T) on a cluster": -0.4, "HSE06-D3(BJ)": 1.8, "rev-vdW-DF2": 3.7, "RPBE": -2.1, "ωB97M-V on a cluster": 0.0}, "spread_in_decades": 4.5}, {"celsius": 300, "log10_per_second": {"r²SCAN+rVV10": 3.7, "CCSD(T) on a cluster": 0.0, "HSE06-D3(BJ)": 1.8, "rev-vdW-DF2": 3.3, "RPBE": -1.5, "ωB97M-V on a cluster": 0.3}, "spread_in_decades": 3.7}, {"celsius": 400, "log10_per_second": {"r²SCAN+rVV10": 3.4, "CCSD(T) on a cluster": 0.2, "HSE06-D3(BJ)": 1.8, "rev-vdW-DF2": 3.1, "RPBE": -1.0, "ωB97M-V on a cluster": 0.5}, "spread_in_decades": 3.2}]}, {"of": "From the adsorbed complex over the saddle. The molecule can desorb instead, so this doesn't rank gases by how readily they react.", "rates": [{"celsius": 100, "log10_per_second": {"r²SCAN+rVV10": 4.2, "CCSD(T) on a cluster": 0.1, "HSE06-D3(BJ)": 2.7, "rev-vdW-DF2": 4.8, "RPBE": 4.0, "ωB97M-V on a cluster": 0.7}, "spread_in_decades": 4.7}, {"celsius": 200, "log10_per_second": {"r²SCAN+rVV10": 5.9, "CCSD(T) on a cluster": 2.7, "HSE06-D3(BJ)": 4.8, "rev-vdW-DF2": 6.4, "RPBE": 5.8, "ωB97M-V on a cluster": 3.2}, "spread_in_decades": 3.7}, {"celsius": 300, "log10_per_second": {"r²SCAN+rVV10": 7.0, "CCSD(T) on a cluster": 4.4, "HSE06-D3(BJ)": 6.1, "rev-vdW-DF2": 7.4, "RPBE": 6.9, "ωB97M-V on a cluster": 4.8}, "spread_in_decades": 3.0}, {"celsius": 400, "log10_per_second": {"r²SCAN+rVV10": 7.8, "CCSD(T) on a cluster": 5.6, "HSE06-D3(BJ)": 7.0, "rev-vdW-DF2": 8.2, "RPBE": 7.7, "ωB97M-V on a cluster": 5.9}, "spread_in_decades": 2.6}]}]}, "notes": ["HSE06-D3(BJ)'s exact exchange is on VASP's coarser grid (PRECFOCK = Fast). "], "states": {"about": "All of these are r²SCAN+rVV10's, unless a key names another method. An atom's number is its place in the cell, and a bonded neighbour is any atom within about 1.3 times the sum of the covalent radii, which at a saddle can be a mere contact. Energies count from the surface before the step, with any arriving gas far away. An imaginary wavenumber is from DFT's curvature along a direction that the optimiser's model gave, so its size is roughly a lower limit. Stiff vibrations are the harmonic ones above 1300 cm⁻¹, of the atoms around the reacting bonds alone. A slab's gap and edges are those of the whole thin slab at its k-points, surface states and underside included, so they aren't the material's own. Where a molecule has no bound empty level, its LUMO is a state of its box. The dipole is the whole cell's, and is positive where its positive end is on top. Bader's charges are from VASP's smooth valence density, in basins that critic2 found, and in tests lay up to 0.23 e from those of our DFT code (about 6% of Si's, and 10% of H's). ", "in_order": [{"state": "the surface before the step", "is": "a minimum", "lengths_Å": {"H102–C113": 3.8, "O105–H102": 0.98, "Al112–C113": 1.96}, "bonded_neighbours_Å": {"H102": "O105 0.98", "O105": "H102 0.98, Si81 1.68, Al112 1.99", "Al112": "O98 1.75, O105 1.99, C113 1.96, C117 1.96", "C113": "H114 1.10, H115 1.10, H116 1.10, Al112 1.96"}, "bader_charges_e": {"H102": 0.7, "O105": -1.53, "Al112": 2.37, "C113": -0.65}, "gap_eV": {"r²SCAN+rVV10": 5.11, "HSE06-D3(BJ)": 5.93}, "band_edges_from_the_vacuum_eV": {"r²SCAN+rVV10": {"highest_filled": -6.67, "lowest_empty": -1.56}, "HSE06-D3(BJ)": {"highest_filled": -7.3, "lowest_empty": -1.37}}, "dipole_e_Å": -0.08}, {"state": "the arriving gas", "is": "a molecule of H₂O₂", "lengths_Å": {"O121–H123": 0.97}, "stiff_vibrations_per_cm": [1327, 1430, 3727, 3729], "bonded_neighbours_Å": {"O121": "H123 0.97, O122 1.45", "H123": "O121 0.97"}, "bader_charges_e": {"O121": -0.61, "H123": 0.61}, "homo_lumo_gap_eV": {"r²SCAN+rVV10": 5.93, "HSE06-D3(BJ)": 7.35}}, {"state": "the adsorbed complex", "is": "a minimum off the path, the lowest that was found with the gas whole, which may lie at another site", "energy_eV": -0.9, "lengths_Å": {"O121–H123": 0.98, "O121–H102": 1.58, "H123–O107": 1.95}, "bonded_neighbours_Å": {"H102": "O105 1.02", "O107": "H110 0.97, Si83 1.64", "O121": "H123 0.98, O122 1.45", "H123": "O121 0.98"}, "bader_charges_e": {"H102": 0.7, "O107": -1.48, "O121": -0.68, "H123": 0.68, "sum over the atoms from the gas": 0.03}, "gap_eV": {"r²SCAN+rVV10": 4.79, "HSE06-D3(BJ)": 5.8}, "dipole_e_Å": 0.14}, {"state": "the path's start", "is": "a minimum", "energy_eV": -0.84, "lengths_Å": {"Al112–O121": 1.94, "H123–O105": 1.6, "H102–C113": 4.43, "O121–H123": 1.0, "O105–H102": 0.96, "Al112–C113": 1.96}, "other_bonds_since_the_reactants": "O105–Al112 parted"}, {"state": "the saddle", "is": "a saddle", "energy_eV": -0.14, "lengths_Å": {"Al112–O121": 1.86, "H123–O105": 1.32, "H102–C113": 1.38, "O121–H123": 1.11, "O105–H102": 1.26, "Al112–C113": 2.09}, "angles_deg": {"H123–O121–Al112": 101, "C113–Al112–O121": 106, "O121–H123–O105": 157, "H102–O105–H123": 86, "O105–H102–C113": 170, "Al112–C113–H102": 74}, "imaginary_wavenumber_per_cm": 1161, "bonded_neighbours_Å": {"H102": "C113 1.38", "O105": "Si81 1.61", "Al112": "O98 1.74, O121 1.86, C117 1.93, C113 2.09", "C113": "H114 1.09, H116 1.10, H115 1.10, H102 1.38, Al112 2.09", "O121": "H123 1.11, O122 1.46, Al112 1.86", "H123": "O121 1.11"}, "bader_charges_e": {"H102": 0.46, "O105": -1.45, "Al112": 2.39, "C113": -0.68, "O121": -0.82, "H123": 0.67}, "gap_eV": {"r²SCAN+rVV10": 5.47, "HSE06-D3(BJ)": 6.57}, "dipole_e_Å": 0.05, "other_bonds_since_the_reactants": "O105–Al112 parted"}, {"state": "the path's end", "is": "a minimum", "energy_eV": -1.16, "lengths_Å": {"Al112–O121": 1.73, "H123–O105": 0.99, "H102–C113": 1.09, "O121–H123": 1.65, "O105–H102": 2.65, "Al112–C113": 2.89}, "bonded_neighbours_Å": {"H102": "C113 1.09", "O105": "H123 0.99, Si81 1.60", "Al112": "O98 1.71, O121 1.73, C117 1.92", "C113": "H116 1.09, H114 1.09, H102 1.09, H115 1.10", "O121": "O122 1.46, Al112 1.73", "H123": "O105 0.99"}, "bader_charges_e": {"H102": -0.01, "O105": -1.52, "Al112": 2.36, "C113": 0.01, "O121": -0.84, "H123": 0.71}, "gap_eV": {"r²SCAN+rVV10": 4.95, "HSE06-D3(BJ)": 6.16}, "dipole_e_Å": 0.14, "other_bonds_since_the_reactants": "O105–Al112 parted"}, {"state": "the surface after the step", "is": "a minimum", "lengths_Å": {"Al112–O121": 1.79, "H123–O105": 0.98, "O121–H123": 1.73}, "stiff_vibrations_per_cm": [1360, 1437, 1438, 3017, 3090, 3108, 3135, 3420], "bonded_neighbours_Å": {"O105": "H123 0.98, Si81 1.60", "Al112": "O98 1.72, O121 1.79, O122 1.88, C117 1.92", "O121": "O122 1.52, Al112 1.79", "H123": "O105 0.98"}, "bader_charges_e": {"O105": -1.51, "Al112": 2.39, "O121": -0.71, "H123": 0.7}, "gap_eV": {"r²SCAN+rVV10": 4.68, "HSE06-D3(BJ)": 6.44}, "band_edges_from_the_vacuum_eV": {"r²SCAN+rVV10": {"highest_filled": -7.41, "lowest_empty": -2.73}, "HSE06-D3(BJ)": {"highest_filled": -8.41, "lowest_empty": -1.97}}, "dipole_e_Å": -0.09, "other_bonds_since_the_reactants": "Al112–O122 formed, and O105–Al112 parted"}, {"state": "the leaving gas", "is": "a molecule of CH₄", "lengths_Å": {"H102–C113": 1.09}, "bonded_neighbours_Å": {"H102": "C113 1.09", "C113": "H102 1.09, H115 1.09, H116 1.09, H114 1.09"}, "bader_charges_e": {"H102": -0.01, "C113": 0.08}, "homo_lumo_gap_eV": {"r²SCAN+rVV10": 9.67, "HSE06-D3(BJ)": 10.15}}]}, "structures": {"about": "Positions in Å of the reacting groups and the atoms that hold them, with the vacuum along +z. The slab is periodic in its plane, so two bonded atoms may be printed a cell apart. The minima and saddles are r²SCAN+rVV10's.", "the path's start": "Si81 5.07 12.37 12.74; O98 1.28 11.36 13.78; H102 5.71 11.76 14.80; O105 4.93 11.72 14.24; Al112 1.40 10.74 15.44; C113 1.72 12.24 16.66; H114 2.02 11.91 17.66; H115 0.82 12.85 16.80; H116 2.51 12.91 16.30; C117 0.24 9.22 15.81; O121 3.14 9.99 15.00; O122 3.84 9.22 16.01; H123 3.82 10.67 14.72; H124 4.27 8.56 15.41", "the saddle": "Si81 5.00 12.38 12.78; O98 1.38 11.40 13.83; H102 3.88 12.19 15.00; O105 4.75 11.70 14.23; Al112 2.09 11.02 15.37; C113 3.11 12.73 16.01; H114 3.50 12.47 16.99; H115 2.07 13.08 16.15; H116 3.60 13.66 15.69; C117 1.00 10.36 16.82; O121 3.40 9.83 14.81; O122 4.00 9.13 15.94; H123 4.18 10.54 14.45; H124 4.51 8.48 15.41", "the path's end": "Si81 5.09 12.36 12.84; O98 1.17 11.14 13.89; H102 3.00 12.72 15.67; O105 5.06 11.76 14.32; Al112 1.64 10.25 15.28; C113 2.35 12.75 16.55; H114 2.69 12.00 17.27; H115 1.30 12.59 16.29; H116 2.41 13.73 17.02; C117 0.46 9.52 16.60; O121 3.34 9.94 15.11; O122 3.72 8.85 16.02; H123 4.48 11.00 14.59; H124 4.26 8.34 15.39"}, "notes_on_the_results": {"doubts": ["The products apart lie below the path's end, so the surface or the molecule has rearranged, and the desorption energy is no plain binding energy."]}, "run_times": ["search for the lowest product with the learned potential PET-MAD and D3(BJ), 2 runs (124 to 125 atoms): 459 to 918 s each on 16 vCPUs (AMD EPYC).", "first guesses at the step's saddles with the learned potential PET-MAD and D3(BJ), 2 runs (124 to 125 atoms): 492 to 530 s each on 16 vCPUs (AMD EPYC).", "relaxations with a learned potential, and not DFT, 3 runs (119 to 124 atoms): 18 to 77 s each on one shared H100.", "checks of the proposed structures with the learned potential PET-MAD and D3(BJ), 3 runs (124 to 125 atoms): 47 to 507 s each on 8 vCPUs (AMD EPYC).", "search for the step's paths with the learned potential PET-MAD and D3(BJ) (124 atoms): 7,511 s on 16 vCPUs (AMD EPYC).", "searches for saddles and their ends with a learned potential, and not DFT, 3 runs (124 atoms): 38 to 278 s each on one shared H100.", "single points of a molecule or a capped cluster in HSE06-D3(BJ), ωB97M-V, r²SCAN+rVV10, in a triple-zeta basis, in PySCF, 7 runs (4 to 21 atoms): 10 to 154 s each on 8 vCPUs (AMD EPYC, Intel Xeon).", "CCSD(T) of a molecule or a capped cluster in a triple-zeta basis, with MP2 in a quadruple-zeta one, in PySCF, 3 runs (4 to 17 atoms): 9 to 158 s each on 8 vCPUs (AMD EPYC, Intel Xeon).", "CCSD(T) of a molecule or a capped cluster in a triple-zeta basis, with MP2 in a quadruple-zeta one, in PySCF, 4 runs (16 to 21 atoms): 157 to 727 s each on 16 vCPUs (AMD EPYC, Intel Xeon)."]}